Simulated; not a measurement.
{"formula": "Ca2NiPaO6", "space_group": "C2/m", "property": "refractive index and optical absorption", "method": {"name": "r²SCAN+U by independent particles, moved to HSE06's gap, without excitons, local fields, phonons or spin–orbit coupling", "program": "dft", "known_error": "We have no test on magnets, and in our tests on 54 other crystals with direct gaps over 1.2 eV, it missed the refractive index measured below the gap by 3% on average."}, "notes": ["Spin–orbit coupling, which is left out, narrows the band gap by an estimated 0.07 eV, and may move the onsets by as much.", "The onsets share the error of HSE06's gap. In our tests on 44 magnetic insulators of 3d metals, HSE06 missed the measured gap, mostly an edge of absorption, by 0.7 eV on average, and was usually too wide.", "The remaining notes are on the crystal's structure and ground state.", "Few compounds of Pa have been made, so a missing competing phase is likelier than usual.", "In our tests on oxides, the gap in r²SCAN with a U missed measured ones by 0.5 eV on average, and was about as often too wide as too narrow.", "r²SCAN+U can choose the wrong magnetic order, or give one to a crystal that really has none."], "caution": "Some of these results are doubtful; see the notes after them.", "values": {"refractive_index_at_long_wavelengths": 2.19, "electronic_permittivity": 4.78, "refractive_index_at_589_nm": 2.33, "refractive_index_at_589_nm_by_polarisation": {"nearly perpendicular to the bc plane": 2.15, "along b": 2.4, "at 7° from c": 2.44}, "birefringence_at_long_wavelengths": 0.191, "birefringence_at_589_nm": 0.289, "abbe_number": null, "onset_of_direct_absorption_at_1_per_μm_eV": 2.51, "onset_above_band_gap_eV": 0.11, "onset_of_direct_absorption_at_10_per_μm_eV": 3.19, "direct_absorption_at_589_nm_per_μm": 0, "efficiency_of_an_ideal_solar_cell_0.5_μm_thick_by_direct_absorption_percent": 11.7}, "structure": {"cell": {"a": 9.652, "b": 5.552, "c": 5.603, "beta": 121.07}, "sites": [["Ca", "4i", 0.2591, 0, 0.7923], ["Ni", "2a", 0, 0, 0], ["Pa", "2d", 0, 0.5, 0.5], ["O", "4i", 0.255, 0, 0.3708], ["O", "8j", 0.0631, 0.2367, 0.8326]], "relaxed_in": "r²SCAN+U (U = 2.4 eV on Ni)", "starting_structure": "a calculated one from the Alexandria database"}, "ground_state": {"method": "r²SCAN+U", "program": "dft", "energy_above_hull_meV_per_atom": 118, "magnetic_order": "antiferromagnetic"}, "notes_on_the_results": {"notes": ["Every transition is moved up by 1.40 eV, which makes the least direct gap 2.43 eV, as in HSE06. The band gap in HSE06 is 2.41 eV, and without phonons nothing is absorbed between the two.", "The transition across r²SCAN+U's least direct gap is forbidden or nearly so: its Kane energy 2|p|²/m is under 0.01 eV. No transition at that point up to 3.0 eV higher has a mean Kane energy of 1 eV.", "Some polarisation reaches 1 per μm at 2.47 eV, and at 2.91 eV all of them do, a spread of 0.43 eV. The first polarisation lies along b and the last at 51° from c, 90° apart.", "Up to 9 eV, the mean ε₂, smoothed by 0.1 eV, has peaks of 5.4 at 3.5 eV, 2.9 at 5.0 eV and 3.3 at 6.6 eV.", "The mean index rises by 0.2022 from 656 to 486 nm, for an Abbe number of 6.6, which doesn't count, since the crystal absorbs at or near those wavelengths.", "Sunlight (AM1.5G) offers 7.4 mA/cm² above the band gap of 2.41 eV, of which a film 500 nm thick on a mirror, with no reflection at its front, absorbs 6.0. With only the radiative loss of a perfect absorber with that gap, a film's efficiency would be 11.7%. That is as uncertain as the absorption near the edge.", "The shift exceeds the gap that it corrects, so the strength of the absorption near the edge is uncertain. Where that absorption is strong, the index is uncertain too, even at long wavelengths. In a magnet one shift for all transitions is crude, and those within an ion's own shell, which colour many such crystals, are missing. If p, d or f levels of Pa form a band edge, spin–orbit coupling mixes them, which can brighten a weak or forbidden transition, though not one that parity forbids, and can shrink the spread between polarisations. r²SCAN+U misplaces the f levels of Pa, so the transitions from or to them are unreliable."]}, "run_times": {"this_property": ["HSE06 single point with band energies (20 atoms, 30 k-points, bands at 4 k-points, spin-polarised): 6.2 min on 16 vCPUs (Intel Xeon).", "r²SCAN+U single point with independent-particle optics, 2 runs (20 atoms, 192 k-points, spin-polarised): 39 s (1 k-point for the optics, 80 empty bands) and 30 min (111 empty bands, k·p interpolation between the k-points) on 16 vCPUs.", "Together these used 9.8 vCPU-hours."]}}